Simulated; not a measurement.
{"title": "Diffusion of Cd through β-W, by vacancies", "series": ["Cd in elemental metals, on the host's site", "Guests in β-W, on the host's site"], "method": "Plane-wave PAW DFT in our DFT code, in a neutral periodic cell of the ideal crystal, of fixed size, at 0 K, with no zero-point energy or spin–orbit coupling. The learned potential PET-OMat-S 1.0 proposed starting structures, and gives none of the values. r²SCAN relaxed them with quicker settings: a 2×2×2 k-mesh, a smearing of 0.2 eV, coarser grids, larger cores for a host's late metals, and plane waves that fade out around 390 eV. r²SCAN's energies are single points at those structures, on a 5×5×5 mesh (interpolated from a coarser one) with that cutoff at 390 eV and a search for lower electronic and magnetic states, and are extrapolated from a smearing of 0.1 eV to none. PBEsol, RPBE and optB86b-vdW gave single points on the coarse mesh, with spin only where r²SCAN has moments and with those structures stretched to each one's own lattice, and take r²SCAN's correction for the mesh.", "search": "The potential found 16 forms and tried 54 paths between them. r²SCAN then made 21 relaxations, screened the saddles that could matter by single points, and made 6 climbing-image elastic bands, from bent starts. No saddle's vibrations were calculated. The search allows one vacancy, within 5.1 Å of the guest, and at most one host atom on a wrong site, so it leaves out clusters of vacancies. This is diffusion through the perfect lattice, while in a real film grain boundaries are often much faster.", "definitions": "The migration barrier is the highest saddle of the lowest path found on which the guest can travel without end, over the defect's lowest form. The pair has to travel as a whole, so the vacancy must also get round the guest, or leave it and come back. A binding energy is positive where the two attract. The activation energies are the highest saddle over the lone guest on its site, with and without the cost of making the vacancy, and hold at low temperature while few guests are paired. But where a vacancy costs less than the binding energy, most guests on these sites are paired in equilibrium, so the one with equilibrium vacancies counts from the pair, and equals the migration barrier. Clusters aren't allowed for. A guest that prefers another sort of site has to pay that difference too. A removed host atom joins the host. A relaxation volume is by how much the defect would swell a free crystal, and directions are on the conventional cell's three axes.", "known_errors": "Against measurements, the main method's activation energies were 7% off on average (0.23 eV, and at worst 32% too low, for Pt in Pt) for self-diffusion in 9 metals, and 6% off on average (0.22 eV, and at worst 17% too high, for Al in Zr) for 14 solutes in Ni, W, Ti and Zr. Differences between guests in one host were off by 0.28 eV, which is 74% of their mean size, and 10 of the 11 over 0.3 eV had the right sign. That misses our mark for the differences. The barrier wasn't checked apart from the other terms. In tests, a final mesh 1.6 times as dense moved 9 barriers by 0.01 eV on average (0.4% of their size, and 0.03 eV at most), and 21 vacancies' formation energies by 0.03 eV on average (1.4% of their size, and 0.13 eV at most). Cells of twice the size moved 14 barriers by 0.09 eV on average (3.0% of their size, and 0.39 eV at most), and 12 vacancies' formation energies by 0.07 eV on average (2.3% of their size, and 0.29 eV at most). VASP in our DFT code's place moved 7 barriers by 0.01 eV on average (0.3% of their size, and 0.02 eV at most), and 4 vacancies' formation energies by 0.01 eV on average (0.3% of their size, and 0.02 eV at most). The search can miss a lower path or form. Of 53 routes that a test searched again, twice as hard and with other potentials, 4 ended with a saddle or a resting form over 0.1 eV lower, and 2 with one that much higher, by up to 23% of the barrier. Binding energies are less sure in proportion. The denser mesh moved 7 of them by 0.03 eV on average (9% of their size, and 0.06 eV at most), and the larger cells moved 10 by 0.04 eV (10%, and 0.14 eV at most).", "host": {"name": "β-W", "structure": "A15 (the β phase)", "space_group": "Pm-3n (223)", "r²SCAN lattice constants, Å": [5.054, 5.054, 5.054], "r²SCAN bulk modulus, GPa": 314, "supercell": "128 sites, at least 14.29 Å from their images"}, "values": {"migration barrier, eV": {"r²SCAN": 3.24, "PBEsol": 3.11, "RPBE": 3.07, "optB86b-vdW": 3.05}, "vacancy's formation energy, eV": {"r²SCAN": 3.76, "PBEsol": 3.75, "RPBE": 3.47, "optB86b-vdW": 3.61}, "activation energy with equilibrium vacancies, eV": {"r²SCAN": 6.37, "PBEsol": 6.32, "RPBE": 5.87, "optB86b-vdW": 6.07}, "binding energy of the lowest pair, eV": {"r²SCAN": 0.63, "PBEsol": 0.54, "RPBE": 0.67, "optB86b-vdW": 0.59}, "activation energy at a fixed concentration of vacancies, eV": {"r²SCAN": 2.61, "PBEsol": 2.57, "RPBE": 2.4, "optB86b-vdW": 2.46}, "the path's highest hop that moves the guest": {"in which": "the guest moves 2.38 Å", "its top over the lowest pair, eV": {"r²SCAN": 1.58, "PBEsol": 1.5, "RPBE": 1.47, "optB86b-vdW": 1.48}}, "directions": "That barrier is for travel in all three dimensions.", "agreement": "r²SCAN, PBEsol, RPBE and optB86b-vdW put the migration barrier from 3.05 to 3.24 eV, a spread of 6% of r²SCAN's value."}, "rates": {"about": "Each is log₁₀ of a rate in s⁻¹, as ν exp(−E/kT) with that functional's energy. ν is 3.1 THz, the frequency in a sine-shaped well of the limiting hop's r²SCAN height, length and mass. That leaves out the entropy and the number of equivalent hops, which can add two or more decades, and an error of 0.1 eV is 0.75 decades at 400 °C.", "one pair's passages over the highest saddle": {"100 °C": {"r²SCAN": -31.3, "PBEsol": -29.5, "RPBE": -29.0, "optB86b-vdW": -28.7}, "400 °C": {"r²SCAN": -11.8, "PBEsol": -10.8, "RPBE": -10.5, "optB86b-vdW": -10.4}, "800 °C": {"r²SCAN": -2.7, "PBEsol": -2.1, "RPBE": -1.9, "optB86b-vdW": -1.8}}, "one guest atom's, with equilibrium vacancies": {"100 °C": {"r²SCAN": -73.6, "PBEsol": -72.8, "RPBE": -66.8, "optB86b-vdW": -69.4}, "400 °C": {"r²SCAN": -35.2, "PBEsol": -34.8, "RPBE": -31.4, "optB86b-vdW": -32.9}, "800 °C": {"r²SCAN": -17.4, "PBEsol": -17.2, "RPBE": -15.1, "optB86b-vdW": -16.0}}}, "the lowest form, in r²SCAN": {"form": "The guest is on a site of W, 0.33 Å from its centre. Empty site: W (2.2 Å from the guest).", "guest's nearest atoms' distances, Å": {"W": [2.76, 2.76, 2.83, 2.95, 2.95, 3.02, 3.02, 3.02, 3.02, 3.23, 3.23, 3.23, 3.23]}, "guest's Bader charge, e": 0.01, "guest's Bader volume, Å³": 17.0, "guest's moment, μB": 0.0, "relaxation volume, Å³": -4.1, "atoms around the guest (x y z from it, Å)": "W -0.99 0.00 2.58; W -0.99 0.00 -2.58; W 2.83 0.00 0.00; W 1.57 2.50 0.00; W 1.57 -2.50 0.00; W -0.94 2.56 1.29; W -0.94 2.56 -1.29; W -0.94 -2.56 -1.29; W -0.94 -2.56 1.29; W 1.57 1.27 2.52; W 1.57 1.27 -2.52; W 1.57 -1.27 2.52; W 1.57 -1.27 -2.52"}, "the highest saddle, in r²SCAN": {"on a hop in which": "an atom of W moves 2.94 Å", "that atom's nearest atoms' distances, Å": {"W": [2.51, 2.52, 2.8, 2.82, 2.83, 3.11, 3.13], "Cd": [2.62]}, "guest's nearest atoms' distances, Å": {"W": [2.62, 2.65, 2.77, 2.84, 2.85, 3.02, 3.02, 3.05, 3.06, 3.19, 3.19, 3.19, 3.2]}, "guest's Bader charge, e": -0.17, "guest's Bader volume, Å³": 16.4, "guest's moment, μB": 0.0, "relaxation volume, Å³": -2.2, "atoms around the guest (x y z from it, Å)": "W -2.24 0.02 1.35; W 2.65 0.00 0.12; W -1.27 0.00 -2.46; W 1.31 -2.52 0.11; W 1.31 2.53 0.11; W 1.31 -1.27 -2.41; W 1.31 1.28 -2.41; W -1.22 -2.54 -1.18; W -1.22 2.54 -1.18; W 1.26 -1.27 2.64; W -1.21 -2.61 1.37; W 1.26 1.28 2.64; W -1.21 2.62 1.37"}, "path": {"about": "Energies here are r²SCAN's with the quicker settings, over form A, which is the lowest with the final ones. These hops can be repeated without end, and each round advances the guest by 2.92 Å along [1 -1 1] on average.", "forms": {"A": {"energy, eV": 0.0, "form": "The guest is on a site of W, 0.33 Å from its centre. Empty site: W (2.2 Å from the guest)."}, "B": {"energy, eV": 1.05, "form": "The guest is on a site of W, 0.33 Å from its centre. Empty site: W (2.5 Å from the guest)."}, "C": {"energy, eV": 0.12, "form": "The guest is on a site of W, 0.12 Å from its centre. Empty site: W (2.7 Å from the guest)."}, "D": {"energy, eV": 0.94, "form": "The guest is on a site of W, 0.02 Å from its centre. Empty site: W (4.4 Å from the guest)."}}, "hops": [{"from": "A", "to": "B", "in which": "an atom of W moves 2.94 Å", "top, eV": 3.24}, {"from": "B", "to": "C", "in which": "the guest moves 2.38 Å", "top, eV": 1.61}, {"from": "C", "to": "D", "in which": "an atom of W moves 2.67 Å", "top, eV": 3.24}, {"from": "D", "to": "C", "in which": "an atom of W moves 2.67 Å", "top, eV": 3.24}, {"from": "C", "to": "B", "in which": "the guest moves 2.38 Å", "top, eV": 1.61}, {"from": "B", "to": "A", "in which": "an atom of W moves 2.94 Å", "top, eV": 3.24}]}, "run_times": ["r²SCAN relaxation of the perfect supercell, in our DFT code (128 atoms): 149 s on 16 vCPUs (AMD EPYC).", "r²SCAN single points at the full cutoff, on the fine mesh with a search for lower electronic states, and on the coarse mesh, in our DFT code, 2 runs (127 to 128 atoms): 1,585 to 1,845 s each on 16 vCPUs (AMD EPYC).", "single points in PBEsol, RPBE, optB86b-vdW, in our DFT code, 2 runs (127 to 128 atoms): 244 to 515 s each on 8 vCPUs (AMD EPYC, Intel Xeon).", "relaxations of a reference crystal or molecule in each functional, in our DFT code, 6 runs (1 to 8 atoms): 4 to 27 s each on 8 vCPUs (AMD EPYC, AMD EPYC 9755, Intel Xeon, Intel Xeon 6975P-C).", "a search for forms and paths with the learned potential PET-OMat-S 1.0, which only proposes structures (127 atoms): 244 s on 8 vCPUs (Intel Xeon).", "a stretch of the search for the lowest path, which is many r²SCAN relaxations and elastic bands, in our DFT code (127 atoms): 229 s on one H100.", "r²SCAN single points at the full cutoff, on the fine mesh with a search for lower electronic states, and on the coarse mesh, in our DFT code, 5 runs (127 to 128 atoms): 39 to 48 s each on one H100.", "single points in PBEsol, RPBE, optB86b-vdW, in our DFT code, 2 runs (127 to 128 atoms): 11 to 37 s each on one H100.", "a search for single sites' forms with the learned potential PET-OMat-S 1.0, which only proposes structures, 2 runs (127 to 128 atoms): 87 to 519 s each on 4 vCPUs (AMD EPYC).", "r²SCAN relaxations of one site, in our DFT code, 2 runs (127 to 128 atoms): 441 to 580 s each on 8 vCPUs (AMD EPYC 9755, Intel Xeon)."]}